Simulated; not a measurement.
{"step": "CNH* → NH* + C*", "face": "Mo₃Si(110)", "about": "Part of a network of reactions for the thermal atomic layer deposition of Mo3Si on itself. The slab was cut from the crystal at rev-vdW-DF2's lattice (a = 4.891 Å), and is 6.7 Å thick, with its lowest 44% of atoms held and Si outermost. In rev-vdW-DF2 it had the lowest surface energy of 15 endings of 5 low-index faces that aren't polar, each in its smallest cell, at chemical potentials midway between those of the film's equilibria with its two neighbouring solids. In rev-vdW-DF2's tests of this slab with Cl, CO and an adatom, a finer k-mesh than the energies' moved an energy of adsorption by up to 0.008 eV (0.5%), a wider cell (where the site was the same) by 0.005 eV (0.3%), and more held layers by 0.05 eV (3.1%), where the percentages are of those energies' mean size.", "method": "Plane-wave PAW DFT in our DFT code. rev-vdW-DF2 made the structures and vibrations, from starts that learned potentials proposed, and r²SCAN+rVV10, optB88-vdW and RPBE are single points on those structures. optB88-vdW is close kin to rev-vdW-DF2, so their agreement shows little, and RPBE has no dispersion, so it binds large fragments too weakly. A star marks what is adsorbed. Each fragment is alone in its cell on a clean face, where a film that grows is crowded and rough. Energies are electronic, with no zero-point energy unless they say so. The slab is Mo48Si24, with its lowest 32 atoms held, in a cell of 1.35 nm² by 22.5 Å, with a dipole correction. Its k-mesh is 2×2 shifted for structures and 3×3 shifted for energies, which are extrapolated from a Gaussian smearing of 0.2 eV. Each energy had a search for lower electronic states. rev-vdW-DF2's also tested for a magnet, and the other methods have spin only where it found one. Wavenumbers are with the slab held still, so by the reduced mass the stretch of a bond to one of its atoms is too low, by up to about half where that atom is much the lighter. Reactants and products are each at their lowest found, and apart, from runs that aren't among those timed here. Atoms count as bonded within 1.22 times the sum of their covalent radii plus 0.1 Å, and hollows of different stacking aren't told apart.", "search": "The learned potential PET-MAD began 18 scans and 40 guesses with the bonds half made, and refined the lowest, which it also tried at 24 other places. Another learned potential climbed from 32 copies of the lowest tops. DFT tried 4 of the lowest paths, and a lower one may exist. Moves between sites and conformers are taken to be faster than the step. One calculator jumped between all these structures, which is the likely cause of any warning on its trajectory's energy.", "known_errors": ["Against 15 barriers of small molecules on Ru, Rh, Ir and NiAl, derived from measurements (three are those of functionals that match molecular beams, one of them RPBE), the mean absolute error was 0.41 eV (46% of the mean size) in rev-vdW-DF2, 0.50 (55%) in r²SCAN+rVV10, 0.35 (39%) in optB88-vdW and 0.16 (18%) in RPBE. On average rev-vdW-DF2 put the 7 from the gas 0.56 eV (77%) too low, the 5 splittings on the surface 0.29 eV (31%) too low and the 3 recombinations 0.28 eV (22%) too high. In rev-vdW-DF2, 29 differences between them of over 0.2 eV (0.87 on average) were 58% off, and 86% had the right sign. So rev-vdW-DF2 missed our pass mark (0.2 eV and 25%, with differences under 50% off and 85% right in sign). RPBE met it. Trends between faces are barely tested. No measured case had a halogen, a precursor or a large ligand, or was on Mo or a silicide.", "A random 162 steps were searched again on PET-MAD alone, about three times as hard and from another seed. In rev-vdW-DF2 its top was over 0.1 eV lower (about 14% of a typical barrier) in 24, and that much higher in 11. Only 10 of the lower ones were converged saddles that lead to the products, and those were at most 0.5 eV lower.", "As a test of the program alone, VASP made r²SCAN+rVV10 single points on the same structures for 1099 steps of smaller fragments without spin. Its barriers differed from our DFT code's by a mean 0.004 eV (0.6% of their mean size), and by at most 0.03."], "outcome": "The top is a saddle that was converged on DFT's forces, with a negative curvature along its mode. DFT relaxations from its two sides gave the structures before and after it. Those could stop at 0.05 eV/Å, so either may be a shelf and no true minimum.", "top_above_the_reactants_eV": {"rev-vdW-DF2": 1.12, "r²SCAN+rVV10": 1.17, "optB88-vdW": 1.18, "RPBE": 1.58, "range": "0.46 eV, 36% of their mean size (0.06 eV without RPBE)"}, "reaction_energy_eV": {"rev-vdW-DF2": -0.04, "r²SCAN+rVV10": -0.01, "optB88-vdW": 0.03, "RPBE": 0.34, "range": "0.38 eV, 362% of their mean size (0.07 eV without RPBE)", "signs": "differ, but only by RPBE's"}, "rates": {"about": "By transition-state theory, at kT/h over the highest in free energy of the top and the two sides, with no tunnelling, diffusion or count of equivalent paths. Where two fragments meet, a constant is per site, and is to be multiplied by both coverages. The adsorbate's atoms vibrate harmonically on a rigid slab, with imaginary modes and those under 50 cm⁻¹ raised to that, which understates the entropy of what is loosely bound.", "°C": [200, 300, 400], "forward": {"rev-vdW-DF2_zero_point_change_to_the_top_eV": -0.01, "rev-vdW-DF2_prefactor_over_the_top_at_300_°C_per_s": "1.2e+11", "log10_rate_constant_per_s": {"rev-vdW-DF2": [-0.7, 1.3, 2.7], "r²SCAN+rVV10": [-1.2, 0.9, 2.4], "optB88-vdW": [-1.3, 0.8, 2.3], "RPBE": [-5.6, -2.7, -0.7], "range": [4.9, 4.0, 3.4], "range_without_RPBE": [0.6, 0.5, 0.4]}}, "backward": {"rev-vdW-DF2_zero_point_change_to_the_top_eV": -0.02, "rev-vdW-DF2_prefactor_over_the_top_at_300_°C_per_s": "6.3e+12", "log10_rate_constant_per_s": {"rev-vdW-DF2": [0.6, 2.8, 4.3], "r²SCAN+rVV10": [0.4, 2.6, 4.1], "optB88-vdW": [0.7, 2.8, 4.3], "RPBE": [-0.3, 2.0, 3.6], "range": [1.0, 0.8, 0.7], "range_without_RPBE": [0.3, 0.2, 0.2]}}}, "in_rev-vdW-DF2": {"apart": {"CNH*": "C to 1 Mo", "C*": "C to 3 Mo and 1 Si", "NH*": "N to 2 Mo and 1 Si"}, "along_the_path": {"before": {"eV_against_the_top_on_the_structures_mesh": -0.95, "parting_C1–N2_Å": 1.39, "bonded": "C to 2 Mo and 1 Si; N to 1 Mo and 1 Si"}, "top": {"eV_against_the_top_on_the_structures_mesh": 0.0, "parting_C1–N2_Å": 1.94, "bonded": "C to 2 Mo and 1 Si; N to 2 Mo and 1 Si"}, "after": {"eV_against_the_top_on_the_structures_mesh": -0.57, "parting_C1–N2_Å": 2.58, "bonded": "C to 2 Mo and 1 Si; N to 2 Mo and 1 Si"}}, "at_the_top": {"bonds_to_the_slab_Å": {"C1–Si(s)": [1.84], "C1–Mo(s)": [2.01, 2.18], "N2–Si(s)": [1.77], "N2–Mo(s)": [2.21, 2.36]}, "own_bonds_Å": {"N2–H3": 1.02}, "bader_charge_e": -2.28, "bader_charges_e": {"C1": -1.25, "N2": -1.45, "H3": 0.42}, "work_function_eV": {"clean": 4.7, "with_it": 4.62}, "d_band_centre_of_the_bonded_atoms_when_clean_eV": -0.32, "largest_move_of_a_slab_atom_Å": 0.26, "wavenumbers_cm-1": "528i 321 396 435 595 600 617 891 3386", "structure_Å": "C1 0.00 0.00 0.47; N2 1.00 1.66 0.59; H3 0.50 1.93 1.44; Mo(s) 0.42 0.98 -1.43; Mo(s) 0.13 -1.75 -0.52; Si(s) -1.79 0.25 0.13; Mo(s) 0.84 3.69 -0.60; Si(s) 2.71 1.70 0.13"}}, "run_times": ["a search for a fragment's poses with the learned potential PET-MAD (75 atoms): 149 s on 16 vCPUs (AMD EPYC).", "a search for a step's saddles with the learned potential PET-MAD (75 atoms): 384 s on 16 vCPUs (AMD EPYC).", "rev-vdW-DF2 search for a saddle and its ends in our DFT code, with the learned potential PET-MAD choosing the steps, 2 runs (75 atoms): 261 to 495 s each on 16 vCPUs (AMD EPYC).", "rev-vdW-DF2 relaxation of a slab in our DFT code (72 atoms): 31 s on 16 vCPUs (AMD EPYC).", "rev-vdW-DF2 single point on a slab in our DFT code, with a search for lower electronic states, 3 runs (72 to 75 atoms): 19 to 259 s each on 16 vCPUs (AMD EPYC).", "r²SCAN+rVV10 single point on a slab in our DFT code, with a search for lower electronic states, 2 runs (72 to 75 atoms): 95 to 225 s each on 16 vCPUs (AMD EPYC, Intel Xeon).", "optB88-vdW single point on a slab in our DFT code, with a search for lower electronic states, 2 runs (72 to 75 atoms): 30 to 44 s each on 16 vCPUs (AMD EPYC).", "RPBE single point on a slab in our DFT code, with a search for lower electronic states, 2 runs (72 to 75 atoms): 39 to 57 s each on 16 vCPUs (AMD EPYC, Intel Xeon).", "searches for saddles and their ends with a learned potential, and not DFT (75 atoms): 20 s on one shared H100.", "rev-vdW-DF2 force constants of an adsorbate by finite differences in our DFT code (75 atoms): 215 s on 16 vCPUs (AMD EPYC)."]}